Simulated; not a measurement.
{"series": "Guests put into the same voids of amorphous W₆₄B₂₀N₁₆, in which only the guest changes", "guest": "Hf", "host": "amorphous W₆₄B₂₀N₁₆", "what": "One extra Hf atom, put in turn into each cell's roomiest void and the roomiest that lies 4.5 Å or more from that, and the lowest way that was found out of the place in which it comes to rest. That can be the site of a host atom, which it has pushed away. These are single hops, often uphill or with neighbours moving too, and not a path across the film.", "method": "Plane-wave PAW DFT in our DFT code, in neutral cells at the host's own lattice, with a Gaussian smearing of 0.1 eV and no vibrational terms. r²SCAN relaxed the atoms to about 0.025 eV/Å, and ran climbing-image elastic bands to 0.06, at the one k-point (¼, ¼, ¼) and without the program's default test that a top has only one unstable direction. Its energies are single points with a search for lower electronic states, on a shifted 2×2×2 mesh, with a smooth cutoff centred on 510 eV, and are extrapolated to no smearing. PBEsol and RPBE have the same structures, scaled to the host's volume in that functional, with no relaxation or search of their own, so a very low barrier can come out negative. They start from r²SCAN's state, or for a foreign guest from V to Ni afresh, with a moment on it.", "search": "The learned potential PET-MAD-S 1.6 let the guest fall, up to six times, to any lower state that it found within 2 Å or behind a barrier under 0.3 eV. It then pulled it in up to 16 directions until it rested in a well 2 Å or more away, and relaxed up to six of those paths. r²SCAN ran up to four of the lowest. From r²SCAN's start, another learned potential then made bands to up to 32 points around the guest, and r²SCAN ran up to three of the lowest. Where r²SCAN met a lower start, both searches proposed again from there, for up to six rounds in all. r²SCAN's lowest band from the last start that moves the guest 1.8 Å or more is given, with any that ends in a well preferred. In 1 of the voids a like guest's result pointed to a much lower path or site, so its path, or its whole structure with this guest in its place, was tried too, with more rounds from any lower start. ", "definitions": "The solution energy is the cell's with the guest, less the host's and that of an atom of the guest's element. Where the host relaxed to a lower state once the guest was taken out, that state is the reference (host_settled_by_eV). The barrier is the path's top over its start, and the top over the element is the sum of those two. Any settling of the glass along the path counts in its top and end. Where the guest's resting place includes the chief moves of a still lower state, which the same cell reached once a guest was taken out in another run, that one is the reference (host_settled_in_another_run_by_eV). An element's reference is its crystal, relaxed in each functional: hexagonal close-packed Hf. A rate is (kT/h) exp(−barrier/kT), with that prefactor assumed, for a guest that is already at the start. It ignores the hop back, and so is no rate of diffusion. Neighbours lie within 0.45 Å of the sum of the two covalent radii. Charges and volumes are Bader's, and are null where the program warned of unstable basins at or beside the guest, and for Be, whose charges proved erratic. Moments are Hirshfeld's, and in a host that is otherwise no magnet a small one on the cell alone may be an artefact. atoms_near lists those within 3.6 Å of the guest, by their x, y and z from it in Å. band is at the one k-point, and gives each image's distance of the guest from its start in Å, and its energy in eV. Of the other bands, an unfinished one was usually stopped as too high, so its top is no saddle, and one to no well ends under 0.05 eV below its top. band's_warnings are the program's own codes. estimated_change_at_a_relaxed_volume_eV comes from the pressures and the bulk modulus, and isn't included in any value.", "lab_check": "This missed its check. It rests on three loose measurements of Cu's activation energy, with a mark of 25% on average. The last probably includes the energy of solution, and our mean top over the element is 58% under it. We found no value that we could use for amorphous Ta–N, Ta–Si–N, Ti–Si–N, W–N or a carbide. In 32 scored cases in metallic glasses the same barrier was on average 53% off, and too low in all. So these single hops' barriers and rates shouldn't be taken for those of long-range diffusion. No solution energy was checked.", "known_errors": "Sites differ, so in nitrides and carbides a case's mean solution energy has a standard error of about 0.24 eV (34% of its typical size), and its mean barrier one of 0.23 eV (18%). In other hosts those are 0.16 eV (26%) and 0.18 eV (16%). A missed path leaves a barrier too high, and a missed site leaves a solution energy too high and usually its barrier too low. A settling of the glass that no run exposed counts as binding, and leaves a solution energy too low. The later rounds of the search lowered the first round's top by over 0.1 eV in 161 of 791 voids. In 5% of hops the motion across the top is chiefly the host's, so the barrier of the guest's own step may differ. In 15 cases, a search twice as hard from another seed moved 90 solution energies by a mean of 0.24 eV (31% of their mean size): 22 down and 14 up by over 0.1 eV, and at worst by 2.0. It moved 88 barriers by a mean of 0.29 eV (22% of their mean size): 22 down and 24 up by over 0.1 eV, and at worst by 2.5. It moved those 15 cases' mean barriers by a mean of 0.16 eV (12% of their mean size). Going from the one k-point to the mesh moved 1309 barriers of voids and vacancies by a mean of 0.05 eV (5% of their mean size), and a 3×3×3 mesh then moved 16 voids' barriers by a mean of 0.02 eV (1% of their mean size). VASP's r²SCAN, on the same structures, differed from 23 barriers by a mean of 0.005 eV (0.5% of their mean size). The test of a top's order left 13 voids' barriers unchanged, 12 of them in metallic glasses. Three more, in trial cells of nitrides, gave no comparison, as the repeat found a lower start. No larger cell was tried.", "the_host": {"cells": "3 periodic cells with no surface, chosen from four or five for a low energy and no strong Bragg peak, though so small a cell can be partly ordered or demixed. Learned potentials quenched them from the melt (NEP89, under 1 GPa, at about 10 and 200 K/ps; PET-MAD-S 1.6 at about 400 K/ps), with springs to keep hot anions from pairing. The learned PET-MAD-S 1.6 annealed each briefly and kept whichever of 630 or more local disturbances, swaps of unlike atoms among them, lowered it, and r²SCAN relaxed it to about zero stress. Such a glass can still settle further, and a deposited film can be more porous, less pure or crystalline.", "atoms_in_a_cell": {"B": 22, "N": 18, "W": 70}, "in_r²SCAN_without_spin": {"density_g_cm3": 16.06, "one_cell's_rough_bulk_modulus_GPa": 290, "states_at_the_Fermi_level_per_eV_and_atom": 0.43, "mean_Bader_charges_e": {"B": -0.95, "N": -1.54, "W": 0.7}}}, "over_the_voids": {"solution_energy_eV": {"count": 6, "mean": {"PBEsol": -0.79, "RPBE": -0.71}, "r²SCAN's_range": [-2.34, 0.91], "r²SCAN's_standard_error": 0.43, "methods'_agreement_beyond_0.05_eV": {"on_each_member's_sign": {"agree": 6, "disagree": 0}, "on_each_pair's_order": {"agree": 13, "disagree": 0, "too_close_to_tell": 2}}}, "barrier_eV": {"count": 6, "mean": {"r²SCAN": 2.9, "PBEsol": 2.88, "RPBE": 2.71}, "r²SCAN's_range": [4.92], "r²SCAN's_standard_error": 0.58, "methods'_agreement_beyond_0.05_eV": {"on_each_member's_sign": {"agree": 6, "disagree": 0}, "on_each_pair's_order": {"agree": 15, "disagree": 0}}}, "top_over_the_element_eV": {"count": 6, "mean": {"r²SCAN": 1.95, "PBEsol": 2.09, "RPBE": 2.0}, "r²SCAN's_range": [3.59], "r²SCAN's_standard_error": 0.47, "methods'_agreement_beyond_0.05_eV": {"on_each_member's_sign": {"agree": 6, "disagree": 0}, "on_each_pair's_order": {"agree": 14, "disagree": 1}}}}, "voids": [{"cell": 1, "took_the_site_of_a_host_atom": "W", "solution_energy_eV": {"r²SCAN": -1.34, "PBEsol": -1.09, "RPBE": -1.03}, "barrier_eV": {"r²SCAN": 4.92, "PBEsol": 5.31, "RPBE": 4.68}, "top_over_the_element_eV": {"r²SCAN": 3.59, "PBEsol": 4.22, "RPBE": 3.65}, "end_over_start_eV": {"r²SCAN": 4.68, "PBEsol": 4.97, "RPBE": 4.44}, "log10_of_the_hop's_rate_per_s": {"100 °C": {"r²SCAN": -53.6, "PBEsol": -58.8, "RPBE": -50.3, "spread": 8.5}, "400 °C": {"r²SCAN": -23.7, "PBEsol": -26.6, "RPBE": -21.9, "spread": 4.7}}, "host_settled_in_another_run_by_eV": {"r²SCAN": 0.1}, "in_r²SCAN": {"start's_distance_from_the_void_Å": 1.6, "at_the_start": {"neighbours": {"B": {"count": 2, "shortest_Å": 2.43, "mean_Å": 2.55}, "N": {"count": 2, "shortest_Å": 2.17, "mean_Å": 2.41}, "W": {"count": 14, "shortest_Å": 2.9, "mean_Å": 3.28}}, "charge_e": 1.77, "volume_Å³": 13.3, "moment_μB": 0.0, "atoms_near": "N 0.38 -1.93 0.91; B -0.85 2.06 0.99; N -2.51 -0.86 -0.08; B 2.42 0.39 1.03; W -2.43 0.37 1.55; W 0.46 -2.74 -0.93; W 2.33 1.64 -0.85; W -0.48 1.06 2.91; W -2.26 1.97 -1.06; W 2.41 -1.73 1.21; W 1.48 2.33 1.64; W 2.25 -1.17 -1.98; N 1.87 0.71 -2.62; W 0.12 1.87 -2.73; W -0.20 -1.84 2.81; W 0.12 3.36 -0.48; W -2.14 -2.57 -1.18"}, "host_atoms_displaced_over_1_Å_at_the_start": {"B": 4, "N": 1, "W": 1}, "rise_in_the_cell's_pressure_on_insertion_GPa": 4.87, "estimated_change_at_a_relaxed_volume_eV": {"solution_energy": -0.34, "barrier": -0.91}, "at_the_top": {"neighbours": {"B": {"count": 1, "shortest_Å": 2.6, "mean_Å": 2.6}, "N": {"count": 3, "shortest_Å": 1.98, "mean_Å": 2.17}, "W": {"count": 11, "shortest_Å": 2.75, "mean_Å": 3.13}}, "charge_e": 1.82, "volume_Å³": 12.8, "moment_μB": 0.0, "atoms_near": "N -1.01 0.65 1.57; N -1.46 -1.11 -1.20; N -1.30 1.80 -0.74; B 0.24 -2.08 1.53; W 0.26 -2.63 -0.74; W 0.04 1.82 -2.19; W 1.90 -0.47 -2.13; W 2.61 -1.33 0.23; W -1.27 -0.92 2.65; W -0.53 -0.79 -3.01; N 2.37 -0.58 2.03; W -2.46 1.83 0.86; W 0.02 3.32 0.20; W -3.01 -1.46 0.17; W -0.29 1.83 2.86; W -2.86 0.58 -1.85"}, "moving_most_across_the_top": "N, 2.0 Å from the guest", "at_the_end": {"neighbours": {"B": {"count": 1, "shortest_Å": 2.55, "mean_Å": 2.55}, "N": {"count": 3, "shortest_Å": 1.96, "mean_Å": 2.15}, "W": {"count": 10, "shortest_Å": 2.71, "mean_Å": 3.01}}, "charge_e": 1.74, "volume_Å³": 11.9, "moment_μB": 0.0}, "jump_Å": 3.06, "neighbours_left_behind": 13, "other_atoms_that_moved_over_1_Å": ["W 1.8", "W 1.0"], "band": [[0.0, 0.0], [0.3, 0.21], [0.6, 0.65], [0.9, 1.86], [1.2, 2.99], [1.6, 4.13], [2.1, 4.97], [2.6, 5.13], [2.9, 5.15], [3.0, 5.06], [3.1, 4.87]], "other_bands'_tops_eV": ["5.15"], "moved_with_spin": false, "rise_in_the_cell's_pressure_from_start_to_top_GPa": 4.38}}, {"cell": 1, "solution_energy_eV": {"r²SCAN": -0.83, "PBEsol": -0.44, "RPBE": -0.6}, "barrier_eV": {"r²SCAN": 2.75, "PBEsol": 2.69, "RPBE": 2.61}, "top_over_the_element_eV": {"r²SCAN": 1.91, "PBEsol": 2.25, "RPBE": 2.01}, "end_over_start_eV": {"r²SCAN": 0.66, "PBEsol": 0.0, "RPBE": 0.57}, "log10_of_the_hop's_rate_per_s": {"100 °C": {"r²SCAN": -24.2, "PBEsol": -23.5, "RPBE": -22.4, "spread": 1.8}, "400 °C": {"r²SCAN": -7.4, "PBEsol": -7.0, "RPBE": -6.4, "spread": 1.0}}, "in_r²SCAN": {"start's_distance_from_the_void_Å": 1.0, "at_the_start": {"neighbours": {"B": {"count": 1, "shortest_Å": 2.47, "mean_Å": 2.47}, "N": {"count": 4, "shortest_Å": 2.05, "mean_Å": 2.27}, "W": {"count": 10, "shortest_Å": 2.79, "mean_Å": 3.13}}, "charge_e": 1.9, "volume_Å³": 11.9, "moment_μB": 0.0, "atoms_near": "N 0.47 -0.24 1.98; N 1.10 0.55 -1.84; N -1.88 0.99 -0.73; B 1.12 2.14 0.52; N 1.83 -1.64 -0.72; W 0.43 -1.51 -2.31; W -1.68 -0.82 2.22; W -0.91 1.00 -2.59; W 2.97 0.00 -0.69; W -0.88 2.92 -0.07; W 2.34 0.81 1.88; W -0.43 1.43 2.84; W -1.37 -2.91 -0.41; W 1.40 2.66 -1.74; W -3.21 1.20 0.84"}, "host_atoms_displaced_over_1_Å_at_the_start": {"B": 2, "N": 1, "W": 3}, "rise_in_the_cell's_pressure_on_insertion_GPa": 5.56, "estimated_change_at_a_relaxed_volume_eV": {"solution_energy": -0.47, "barrier": -0.15}, "at_the_top": {"neighbours": {"N": {"count": 4, "shortest_Å": 2.09, "mean_Å": 2.27}, "W": {"count": 11, "shortest_Å": 2.73, "mean_Å": 3.14}}, "charge_e": 1.76, "volume_Å³": 12.5, "moment_μB": 0.0, "atoms_near": "N 0.40 -0.20 2.05; N -1.76 0.97 -0.70; N 1.30 0.52 -1.78; N 2.03 -1.55 -0.41; W 0.70 -1.50 -2.17; W 2.31 -0.47 1.53; W -0.67 1.05 -2.52; W -1.54 -0.82 2.36; W -0.65 2.93 -0.03; W -1.14 -2.88 -0.32; W 3.21 0.06 -0.85; W -0.16 1.49 2.98; W -2.98 1.28 0.97; W 1.72 2.49 -1.59"}, "moving_most_across_the_top": "W, 2.8 Å from the guest", "at_the_end": {"neighbours": {"B": {"count": 1, "shortest_Å": 2.88, "mean_Å": 2.88}, "N": {"count": 2, "shortest_Å": 2.31, "mean_Å": 2.38}, "W": {"count": 14, "shortest_Å": 2.76, "mean_Å": 3.19}}, "charge_e": 1.55, "volume_Å³": 13.5, "moment_μB": 0.0}, "jump_Å": 3.02, "neighbours_left_behind": 8, "other_atoms_that_moved_over_1_Å": ["W 2.5", "B 1.7", "N 1.6", "B 1.6", "B 1.3", "W 1.0"], "band": [[0.0, 0.0], [0.0, 0.39], [0.1, 0.57], [0.1, 0.09], [0.3, 2.67], [0.8, 1.95], [1.7, 2.48], [2.7, 1.71], [3.2, 1.11], [3.1, 0.47], [3.0, 0.53]], "band's_warnings": ["neb_end_point"], "other_bands'_tops_eV": ["4.80 (unfinished)"], "moved_with_spin": false, "rise_in_the_cell's_pressure_from_start_to_top_GPa": 0.81}}, {"cell": 2, "solution_energy_eV": {"r²SCAN": -2.34, "PBEsol": -2.18, "RPBE": -2.02}, "barrier_eV": {"r²SCAN": 4.24, "PBEsol": 4.13, "RPBE": 4.16}, "top_over_the_element_eV": {"r²SCAN": 1.9, "PBEsol": 1.95, "RPBE": 2.14}, "end_over_start_eV": {"r²SCAN": 3.6, "PBEsol": 3.75, "RPBE": 3.36}, "log10_of_the_hop's_rate_per_s": {"100 °C": {"r²SCAN": -44.4, "PBEsol": -42.9, "RPBE": -43.3, "spread": 1.5}, "400 °C": {"r²SCAN": -18.6, "PBEsol": -17.8, "RPBE": -18.0, "spread": 0.8}}, "host_settled_in_another_run_by_eV": {"r²SCAN": 0.15}, "in_r²SCAN": {"start's_distance_from_the_void_Å": 1.2, "at_the_start": {"neighbours": {"B": {"count": 1, "shortest_Å": 2.74, "mean_Å": 2.74}, "N": {"count": 3, "shortest_Å": 2.12, "mean_Å": 2.16}, "W": {"count": 12, "shortest_Å": 2.74, "mean_Å": 3.19}}, "charge_e": 1.88, "volume_Å³": 12.1, "moment_μB": 0.0, "atoms_near": "N 1.33 0.33 1.62; N 0.78 1.88 -0.75; N 0.18 -0.51 -2.12; B 0.16 -2.56 0.95; W -0.55 -2.38 -1.24; W -0.45 0.60 2.73; W -2.34 1.89 0.01; W -2.92 -0.80 -0.48; W 1.76 1.01 -2.35; W 2.50 1.87 0.36; N 2.79 -0.54 -1.42; W -1.62 0.20 -2.75; W -1.73 -2.20 1.63; W -0.16 3.28 0.51; W 1.22 -1.44 2.87; W -0.55 2.60 -2.28"}, "host_atoms_displaced_over_1_Å_at_the_start": {"B": 1, "N": 1, "W": 1}, "rise_in_the_cell's_pressure_on_insertion_GPa": 3.7, "estimated_change_at_a_relaxed_volume_eV": {"solution_energy": -0.18, "barrier": 0.02}, "at_the_top": {"neighbours": {"B": {"count": 1, "shortest_Å": 2.62, "mean_Å": 2.62}, "N": {"count": 4, "shortest_Å": 2.17, "mean_Å": 2.43}, "W": {"count": 10, "shortest_Å": 2.64, "mean_Å": 3.04}}, "charge_e": 1.61, "volume_Å³": 11.9, "moment_μB": 0.0, "atoms_near": "N -1.61 0.44 -1.39; N -0.03 1.04 2.08; N 2.35 -0.15 -0.60; B -1.53 -1.38 1.63; W 2.16 -0.03 1.51; W 0.19 -2.50 -1.03; W -0.40 2.11 -1.70; W -2.49 -1.18 -0.42; N 0.73 -1.07 -2.48; W 0.35 -2.38 1.68; W 0.49 2.74 1.05; N -1.35 2.73 0.15; W -2.15 1.26 1.87; N 2.43 2.01 0.95; W 2.48 1.86 -1.19; N 1.11 -0.98 3.00; W -1.18 -0.59 -3.16"}, "moving_most_across_the_top": "the guest", "at_the_end": {"neighbours": {"N": {"count": 3, "shortest_Å": 2.12, "mean_Å": 2.13}, "W": {"count": 10, "shortest_Å": 2.76, "mean_Å": 3.09}}, "charge_e": 1.74, "volume_Å³": 12.3, "moment_μB": 0.0}, "jump_Å": 3.15, "neighbours_left_behind": 12, "other_atoms_that_moved_over_1_Å": ["W 1.8", "N 1.7", "N 1.5", "W 1.1"], "band": [[0.0, 0.0], [0.1, -0.04], [0.1, 0.79], [0.1, 0.62], [0.9, 1.72], [1.6, 3.77], [2.2, 4.08], [2.8, 3.6], [2.9, 2.67], [3.1, 2.57], [3.1, 3.42]], "band's_warnings": ["neb_end_point"], "other_bands'_tops_eV": ["4.32", "4.64 (unfinished)", "5.14 (unfinished)", "5.16 (unfinished)"], "moved_with_spin": false, "rise_in_the_cell's_pressure_from_start_to_top_GPa": -0.17}}, {"cell": 2, "took_the_site_of_a_host_atom": "B", "solution_energy_eV": {"r²SCAN": 0.91, "PBEsol": 0.72, "RPBE": 0.92}, "barrier_eV": {"r²SCAN": 1.88, "PBEsol": 1.79, "RPBE": 1.75}, "top_over_the_element_eV": {"r²SCAN": 2.79, "PBEsol": 2.52, "RPBE": 2.67}, "end_over_start_eV": {"r²SCAN": 1.28, "PBEsol": 1.17, "RPBE": 1.14}, "log10_of_the_hop's_rate_per_s": {"100 °C": {"r²SCAN": -12.5, "PBEsol": -11.3, "RPBE": -10.7, "spread": 1.8}, "400 °C": {"r²SCAN": -0.9, "PBEsol": -0.3, "RPBE": 0.1, "spread": 1.0}}, "in_r²SCAN": {"start's_distance_from_the_void_Å": 1.2, "at_the_start": {"neighbours": {"B": {"count": 2, "shortest_Å": 2.51, "mean_Å": 2.52}, "N": {"count": 1, "shortest_Å": 2.29, "mean_Å": 2.29}, "W": {"count": 11, "shortest_Å": 2.61, "mean_Å": 2.92}}, "charge_e": 1.4, "volume_Å³": 11.9, "moment_μB": 0.0}, "host_atoms_displaced_over_1_Å_at_the_start": {"B": 1}, "rise_in_the_cell's_pressure_on_insertion_GPa": 3.65, "estimated_change_at_a_relaxed_volume_eV": {"solution_energy": -0.22, "barrier": -0.1}, "at_the_top": {"neighbours": {"B": {"count": 2, "shortest_Å": 2.45, "mean_Å": 2.65}, "W": {"count": 13, "shortest_Å": 2.58, "mean_Å": 3.16}}, "charge_e": 1.15, "volume_Å³": 14.0, "moment_μB": 0.0, "atoms_near": "B -1.86 1.18 -1.06; W -2.29 0.37 1.14; W 2.28 1.28 -0.46; W -0.71 -2.17 1.47; W 1.50 -1.86 -1.39; B 1.19 -1.19 2.32; W -0.08 2.27 -1.86; W -1.84 -0.56 -2.36; W 2.76 -1.26 0.71; N -1.43 2.18 1.76; W 2.07 0.88 2.39; W -0.70 -3.08 -1.17; N 3.03 -0.38 -1.52; W 0.16 3.31 1.04; W 1.71 0.41 -3.11"}, "moving_most_across_the_top": "the guest", "at_the_end": {"neighbours": {"B": {"count": 1, "shortest_Å": 2.37, "mean_Å": 2.37}, "W": {"count": 10, "shortest_Å": 2.65, "mean_Å": 2.97}}, "charge_e": 1.2, "volume_Å³": 13.9, "moment_μB": 0.0}, "jump_Å": 2.11, "neighbours_left_behind": 8, "other_atoms_that_moved_over_1_Å": ["W 2.0", "W 1.1"], "band": [[0.0, 0.0], [0.1, 0.4], [0.1, 0.48], [0.2, 0.46], [0.2, 0.19], [0.3, 0.08], [0.3, 1.51], [0.3, 1.72], [0.5, 1.64], [1.6, 1.8], [2.1, 1.25]], "band's_warnings": ["neb_end_point"], "other_bands'_tops_eV": ["2.84 (unfinished)", "3.85 (unfinished)"], "moved_with_spin": false, "rise_in_the_cell's_pressure_from_start_to_top_GPa": 0.82}}, {"cell": 3, "barrier_eV": {"PBEsol": 1.05, "RPBE": 1.0}, "end_over_start_eV": {"PBEsol": 0.38, "RPBE": 0.25}, "log10_of_the_hop's_rate_per_s": {"100 °C": {"r²SCAN": -3.9, "PBEsol": -1.3, "RPBE": -0.5, "spread": 3.4}, "400 °C": {"r²SCAN": 3.8, "PBEsol": 5.3, "RPBE": 5.7, "spread": 1.9}}, "in_r²SCAN": {"start's_distance_from_the_void_Å": 0.2, "at_the_start": {"neighbours": {"B": {"count": 1, "shortest_Å": 2.24, "mean_Å": 2.24}, "N": {"count": 4, "shortest_Å": 2.05, "mean_Å": 2.11}, "W": {"count": 10, "shortest_Å": 2.86, "mean_Å": 3.02}}, "charge_e": 1.96, "volume_Å³": 10.4, "moment_μB": 0.0, "atoms_near": "N -1.75 -0.26 -1.04; N 0.33 -2.07 0.22; N 2.04 0.21 -0.58; N -0.03 1.99 -0.81; B -1.11 0.26 1.93; W 1.85 2.17 0.30; W 0.48 -1.41 2.47; W 1.75 -1.66 -1.60; W -1.64 -2.32 -0.65; W -1.54 1.49 -2.18; W 1.51 1.36 -2.29; W -1.28 2.61 0.98; W 2.82 -0.45 1.30; W -3.12 0.36 0.33; W 0.78 1.48 2.67"}, "host_atoms_displaced_over_1_Å_at_the_start": {}, "rise_in_the_cell's_pressure_on_insertion_GPa": 3.06, "estimated_change_at_a_relaxed_volume_eV": {"solution_energy": -0.14, "barrier": 0.0}, "at_the_top": {"neighbours": {"B": {"count": 1, "shortest_Å": 2.39, "mean_Å": 2.39}, "N": {"count": 3, "shortest_Å": 2.1, "mean_Å": 2.42}, "W": {"count": 9, "shortest_Å": 2.77, "mean_Å": 3.19}}, "charge_e": 1.82, "volume_Å³": 13.2, "moment_μB": 0.0, "atoms_near": "N 1.79 -0.76 0.79; N -1.73 0.89 -1.37; B -0.33 1.26 2.00; W -1.89 -1.54 -1.30; N 0.10 -2.62 -0.96; W -2.44 1.46 0.53; W 0.46 -1.33 -2.66; W 1.16 -0.29 2.76; W 2.66 -0.54 -1.34; N 0.86 2.91 -0.64; N 2.90 1.27 -0.43; B -1.89 -2.43 0.88; W -1.97 -0.57 2.46; W -0.53 2.42 -2.07"}, "moving_most_across_the_top": "the guest", "at_the_end": {"neighbours": {"B": {"count": 2, "shortest_Å": 2.49, "mean_Å": 2.53}, "N": {"count": 3, "shortest_Å": 2.12, "mean_Å": 2.17}, "W": {"count": 11, "shortest_Å": 2.81, "mean_Å": 3.25}}, "charge_e": 1.97, "volume_Å³": 11.9, "moment_μB": 0.0}, "jump_Å": 2.09, "neighbours_left_behind": 7, "other_atoms_that_moved_over_1_Å": ["W 1.8", "W 1.3", "N 1.2"], "band": [[0.0, 0.0], [0.1, 0.08], [0.2, 0.05], [0.3, 0.45], [0.4, 0.52], [0.5, 0.44], [0.5, 0.26], [0.7, 0.33], [1.4, 1.16], [2.0, 0.65], [2.1, 0.38]], "other_bands'_tops_eV": ["2.79", "1.91 (unfinished)", "2.90 (unfinished)", "3.25 (unfinished)", "5.77 (unfinished)"], "moved_with_spin": false, "rise_in_the_cell's_pressure_from_start_to_top_GPa": 0.0}}, {"cell": 3, "took_the_site_of_a_host_atom": "W", "solution_energy_eV": {"r²SCAN": -1.19, "PBEsol": -0.89, "RPBE": -0.95}, "barrier_eV": {"r²SCAN": 2.34, "PBEsol": 2.31, "RPBE": 2.07}, "top_over_the_element_eV": {"r²SCAN": 1.15, "PBEsol": 1.41, "RPBE": 1.12}, "end_over_start_eV": {"r²SCAN": 1.75, "PBEsol": 1.58, "RPBE": 1.43}, "log10_of_the_hop's_rate_per_s": {"100 °C": {"r²SCAN": -18.8, "PBEsol": -18.3, "RPBE": -15.0, "spread": 3.8}, "400 °C": {"r²SCAN": -4.4, "PBEsol": -4.1, "RPBE": -2.3, "spread": 2.1}}, "in_r²SCAN": {"start's_distance_from_the_void_Å": 2.7, "at_the_start": {"neighbours": {"B": {"count": 1, "shortest_Å": 2.77, "mean_Å": 2.77}, "N": {"count": 5, "shortest_Å": 2.06, "mean_Å": 2.28}, "W": {"count": 10, "shortest_Å": 2.85, "mean_Å": 3.18}}, "charge_e": 2.02, "volume_Å³": 11.6, "moment_μB": 0.0}, "host_atoms_displaced_over_1_Å_at_the_start": {"N": 1, "W": 1}, "rise_in_the_cell's_pressure_on_insertion_GPa": 4.34, "estimated_change_at_a_relaxed_volume_eV": {"solution_energy": -0.28, "barrier": -0.25}, "at_the_top": {"neighbours": {"B": {"count": 2, "shortest_Å": 2.48, "mean_Å": 2.72}, "N": {"count": 3, "shortest_Å": 1.97, "mean_Å": 2.31}, "W": {"count": 11, "shortest_Å": 2.65, "mean_Å": 3.27}}, "charge_e": 1.9, "volume_Å³": 13.2, "moment_μB": 0.0}, "moving_most_across_the_top": "the guest", "at_the_end": {"neighbours": {"B": {"count": 2, "shortest_Å": 2.63, "mean_Å": 2.75}, "N": {"count": 3, "shortest_Å": 2.1, "mean_Å": 2.19}, "W": {"count": 11, "shortest_Å": 2.75, "mean_Å": 3.17}}, "charge_e": 1.92, "volume_Å³": 12.3, "moment_μB": 0.0}, "jump_Å": 2.11, "neighbours_left_behind": 8, "other_atoms_that_moved_over_1_Å": ["N 1.3"], "band": [[0.0, 0.0], [0.0, 0.39], [0.1, 0.54], [0.0, 0.82], [0.2, 0.61], [0.4, 0.74], [0.8, 1.43], [1.5, 2.41], [1.9, 1.97], [2.1, 1.88], [2.1, 1.76]], "other_bands'_tops_eV": ["2.72", "4.03 (unfinished)", "7.49 (unfinished)"], "moved_with_spin": false, "rise_in_the_cell's_pressure_from_start_to_top_GPa": 1.65}}], "run_times": ["a search for paths on the learned potential PET-MAD-S 1.6 (111 atoms): 3,817 s on 16 vCPUs (Intel Xeon).", "r²SCAN relaxations and elastic bands in our DFT code, for a guest in a void, 20 runs (110 to 111 atoms): 16 to 130 s each on one H100.", "searches for saddles and their ends with a learned potential, and not DFT, 10 runs (111 atoms): 27 to 119 s each on one shared H100.", "a search for paths on the learned potential PET-MAD-S 1.6, 5 runs (111 atoms): 1,274 to 2,096 s each on 4 vCPUs (AMD EPYC).", "searches for lower electronic states, and single points in r²SCAN, PBEsol and RPBE, in our DFT code, 6 runs (111 atoms): 87 to 95 s each on one H100.", "r²SCAN relaxation of an element's crystal in our DFT code (2 atoms): 15 s on 8 vCPUs (AMD EPYC).", "PBEsol relaxation of an element's crystal in our DFT code (2 atoms): 10 s on 8 vCPUs (AMD EPYC).", "RPBE relaxation of an element's crystal in our DFT code (2 atoms): 11 s on 8 vCPUs (AMD EPYC).", "searches for lower electronic states, and single points in r²SCAN, PBEsol and RPBE, in our DFT code, 3 runs (110 atoms): 34 to 39 s each on one H200."]}